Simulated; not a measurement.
{"formula": "PaHSe2", "space_group": "R3m", "property": "band gap under pressure", "method": {"name": "r²SCAN+rVV10, from cells of slightly less and more volume with the shape and atoms relaxed, at 0 K", "program": "dft", "known_error": "In our tests of r²SCAN on nine mostly stiff crystals without moments, the gap's dE/d ln V was on average 1.0 eV from the measured one and its dE/dP 7 meV per GPa, though a soft crystal's error per GPa can be many times that."}, "notes": ["Its molecules, chains or layers are only weakly bound to one another, so the modulus, and any slope per GPa, is rough.", "The slopes leave out spin–orbit coupling, which can change them.", "The remaining notes are on the crystal's structure and ground state.", "Few compounds of Pa have been made, so a missing competing phase is likelier than usual.", "The gap in r²SCAN+rVV10 is typically 20 to 30% too narrow, by our tests.", "With spin–orbit coupling a gap in r²SCAN+rVV10 is usually too narrow, so it needn't be nearer the real one than the gap without."], "structure": {"cell": {"a": 3.874, "c": 19.922}, "sites": [["Pa", "3a", 0, 0, 0], ["H", "3a", 0, 0, 0.3334], ["Se", "3a", 0, 0, 0.5777], ["Se", "3a", 0, 0, 0.7557]], "relaxed_in": "r²SCAN+rVV10", "starting_structure": "a calculated one from the Alexandria database"}, "values": {"gap_slope_with_pressure_meV_per_GPa": -59.5, "gap_slope_with_log_volume_eV": 1.85, "least_direct_gap_slope_with_log_volume_eV": 1.57, "hydrostatic_bulk_modulus_GPa": 31.1}, "ground_state": {"method": "r²SCAN+rVV10", "program": "dft", "energy_above_hull_meV_per_atom": 0, "band_gap_eV": 1.37, "band_gap_with_spin_orbit_eV": 1.24, "magnetic_order": "none"}, "notes_on_the_results": {"notes": ["With 2% less and more volume (steps of 0.02 in ln V), and the shape and atoms relaxed, the pressure changes by +0.70 and −0.54 GPa, which is a bulk modulus of 31.1 GPa. Each 1% of volume changes a by 0.11% and c by 0.77%.", "The r²SCAN+rVV10 gap changes by −38 meV when squeezed and by +36 meV when stretched, so dE/d ln V is 1.85 eV and dE/dP is −59.5 meV per GPa.", "The least direct gap changes by −33 meV when squeezed and by +30 meV when stretched, so its dE/d ln V is 1.57 eV and its dE/dP is −50.6 meV per GPa."]}, "run_times": {"this_property": ["r²SCAN+rVV10 relaxation in a fixed cell, 5 runs (4 atoms, 500 k-points): from 12 s (1 step) to 25 s (4 steps) on 4 vCPUs (Intel Xeon), summing to 99 s.", "r²SCAN+rVV10 single point with band energies, 3 runs (4 atoms, 108 k-points): from 6 s (bands at 40 k-points) to 7 s (bands at 51 k-points) on 4 vCPUs (Intel Xeon), summing to 20 s.", "Together these used 7.9 vCPU-minutes."]}}